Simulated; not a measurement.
{"formula": "Ba2SiN2", "space_group": "Cmce", "property": "band gap", "method": {"name": "HSE06, without phonons or spin–orbit coupling", "program": "dft", "known_error": "In our tests HSE06 closed several narrow gaps, of up to 0.3 eV, and an optical one of 0.75 eV. A zero can also be false where the real crystal has a lower symmetry."}, "notes": ["The calculation keeps the crystal's symmetry, so it could miss a gap that needs orbitals or charges to order, or atoms to pair."], "caution": "The crystal's structure or ground state is in some doubt; see the notes after the results.", "values": {"band_gap_eV": 0.0}, "structure": {"cell": {"a": 5.867, "b": 11.624, "c": 12.768}, "sites": [["Ba", "8f", 0, 0.0541, 0.1421], ["Ba", "8f", 0, 0.1424, 0.5754], ["Si", "8f", 0, 0.2357, 0.3374], ["N", "8f", 0, 0.0904, 0.3623], ["N", "8f", 0, 0.1671, 0.9374]], "relaxed_in": "r²SCAN", "starting_structure": "a guess, made by putting other elements into a known structure and scaling its cell"}, "ground_state": {"method": "r²SCAN", "program": "dft", "energy_above_hull_meV_per_atom": 201, "band_gap_eV": 0.0, "magnetic_order": "none"}, "notes_on_the_results": {"notes": ["The valence and conduction bands overlap, by at least 0.04 eV.", "The remaining notes are on the crystal's structure and ground state.", "The ground state's bands, in r²SCAN, touch or overlap only slightly, and that functional can close a real gap."]}, "run_times": {"this_property": ["HSE06 single point with band energies (20 atoms, 75 k-points, bands at 11 k-points): 5.0 min on 32 vCPUs (AMD EPYC)."]}}